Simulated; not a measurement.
{"formula": "MgHPO3·6H2O", "space_group": "R3", "property": "refractive index and optical absorption", "method": {"name": "r²SCAN+rVV10 by independent particles, moved to HSE06's gap, without excitons, local fields, phonons or spin–orbit coupling", "program": "dft", "known_error": "In our tests on three crystals of molecules or rare-gas atoms the refractive index was 6 to 9% too high, partly because their relaxed cells are denser than the measured ones."}, "notes": ["The onsets rest on HSE06's gap, which is too narrow in such crystals, and leave out excitons, which lower a real edge and so take back much of that error, or reverse it. In our two tests, that gap lay 0.3 and 0.4 eV above the measured edge of absorption.", "The remaining notes are on the crystal's structure and ground state.", "In a crystal of molecules, the gap in r²SCAN+rVV10 was typically 35 to 45% narrower than by G₀W₀ in our tests."], "structure": {"cell": {"a": 8.762, "c": 8.992}, "sites": [["Mg", "3a", 0, 0, 0.0027], ["H", "3a", 0, 0, 0.3623], ["H", "9b", 0.0317, 0.4618, 0.8362], ["H", "9b", 0.0786, 0.7312, 0.5519], ["H", "9b", 0.1462, 0.3678, 0.8304], ["H", "9b", 0.1731, 0.695, 0.4209], ["P", "3a", 0, 0, 0.5182], ["O", "9b", -0.0032, 0.1957, 0.1256], ["O", "9b", 0.1423, 0.6672, 0.5277], ["O", "9b", 0.1868, 0.1325, 0.5708]], "relaxed_in": "r²SCAN+rVV10", "starting_structure": "a measured one from the Crystallography Open Database"}, "values": {"refractive_index_at_long_wavelengths": 1.49, "electronic_permittivity": 2.22, "refractive_index_at_589_nm": 1.5, "refractive_index_at_589_nm_by_polarisation": {"across c": 1.5, "along c": 1.49}, "birefringence_at_long_wavelengths": 0.011, "birefringence_at_589_nm": 0.011, "abbe_number": 81, "onset_of_direct_absorption_at_1_per_μm_eV": 8.17, "onset_above_band_gap_eV": 0.62, "onset_of_direct_absorption_at_10_per_μm_eV": 8.55, "direct_absorption_at_589_nm_per_μm": 0, "efficiency_of_an_ideal_solar_cell_0.5_μm_thick_by_direct_absorption_percent": 0.0}, "ground_state": {"method": "r²SCAN+rVV10", "program": "dft", "energy_above_hull_meV_per_atom": 7, "magnetic_order": "none"}, "notes_on_the_results": {"notes": ["Every transition is moved up by 1.29 eV, which makes the least direct gap 7.64 eV, as in HSE06. The band gap in HSE06 is 7.55 eV, and without phonons nothing is absorbed between the two.", "The transition across r²SCAN+rVV10's least direct gap, at Γ, is forbidden or nearly so: its Kane energy 2|p|²/m is under 0.01 eV. The first transition at that point whose mean Kane energy is 1 eV or more lies 0.59 eV higher.", "Direct absorption that is under 1 per μm, but can still matter in a thick piece, begins at the least direct gap of 7.64 eV.", "The polarisations' onsets lie close together: their spread, from where one reaches 1 per μm to where all do, is 0.05 eV.", "Up to 15 eV, the mean ε₂, smoothed by 0.1 eV, has peaks of 1.5 at 10.0 eV, 1.7 at 10.8 eV, 2.0 at 12.5 eV and 2.0 at 14.8 eV."]}, "run_times": {"this_property": ["HSE06 single point with band energies (24 atoms, 54 k-points, bands at 2 k-points): 21 s on 16 vCPUs (AMD EPYC).", "r²SCAN+rVV10 single point with independent-particle optics (24 atoms, 100 k-points, 97 bands, k·p interpolation between the k-points): 37 s on 4 vCPUs (AMD EPYC).", "r²SCAN+rVV10 single point with independent-particle optics (24 atoms, 100 k-points, 1 k-point for the optics, 40 empty bands): 24 s on 4 vCPUs (AMD EPYC).", "Together these used 9.7 vCPU-minutes."]}}